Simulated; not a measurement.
{"formula": "VRh6Sn", "space_group": "P4/mmm", "property": "relaxed structure and formation energy", "method": {"name": "r²SCAN", "program": "dft", "known_error": "On alloys and other crystals with few anions or none in our tests, it missed measured formation enthalpies by 0.05 eV per atom and volumes by 1.5% on average. Its competing phases and elements may have used any of our builds. Put on one zero, their energies agreed within 0.13 meV per atom in nine of ten, but about one magnetic run in fifty ended in another state."}, "notes": ["A learned potential took the relaxation's first steps, and DFT finished it. No distortion of lower symmetry was looked for, except any that an order of spins or orbitals brings, so the crystal may be unstable against one.", "The values with spin–orbit coupling rest on a further run, with no atom moved. All the others leave it out.", "The hull is built from a list of measured and predicted phases of these elements, in the same method. Most of those were relaxed by a learned potential and then loosely by DFT, which in a few left the potential's cell as it was.", "In our tests the cohesive energies of 22 transition metals missed by 0.4 eV per atom on average, and a compound carries its elements' errors in proportion.", "The states at the Fermi level are averaged over about 0.1 eV.", "A label such as Rh1 counts that element's sites, in the structure's order.", "The formation energy is relative to bcc V, fcc Rh and grey Sn.", "Our list of phases has no other structure of this formula, so none was compared.", "r²SCAN puts grey tin, the reference for Sn, about 0.1 eV per atom too far below white tin, the metal (against the real difference in Mehl et al., arXiv:2010.07168). So a metal's formation energy can be about 0.1 eV too high for each Sn atom, as our fit to measured intermetallics also finds, with a wide scatter. That changes its energy above the hull only where elemental Sn is a competing phase."], "structure": {"cell": {"a": 3.845, "c": 7.715}, "sites": [["V", "1a", 0, 0, 0], ["Rh", "1c", 0.5, 0.5, 0], ["Rh", "1d", 0.5, 0.5, 0.5], ["Rh", "4i", 0, 0.5, 0.2344], ["Sn", "1b", 0, 0, 0.5]], "relaxed_in": "r²SCAN", "before_relaxation": {"source": "a calculated one from the Alexandria database", "space_group": "P4/mmm", "cell": {"a": 3.882, "c": 7.788}, "sites": [["V", "1a", 0, 0, 0], ["Rh", "1c", 0.5, 0.5, 0], ["Rh", "1d", 0.5, 0.5, 0.5], ["Rh", "4i", 0, 0.5, 0.2347], ["Sn", "1b", 0, 0, 0.5]]}}, "values": {"formation_energy_eV_per_atom": -0.371, "energy_above_hull_meV_per_atom": 0, "cohesive_energy_eV_per_atom": 5.44, "band_gap_eV": 0.0, "states_at_fermi_level_per_eV_per_atom": 0.59, "unenhanced_sommerfeld_coefficient_mJ_per_K2_per_mol_of_atoms": 1.38, "density_g_per_cm3": 11.46, "volume_Å3_per_atom": 14.26, "magnetic_order": "none", "formation_energy_with_spin_orbit_eV_per_atom": -0.367, "band_gap_with_spin_orbit_eV": 0.0, "states_at_fermi_level_with_spin_orbit_per_eV_per_atom": 0.6, "dimensions_of_bonding": 3, "is_polar": false, "nearest_neighbours_Å": {"Rh–Rh": 2.64, "V–Rh": 2.64, "Rh–Sn": 2.72}, "neighbours": {"V": "12 Rh (8 at 2.64 and 4 at 2.72 Å) [cuboctahedron]", "Rh1": "8 Rh at 2.64 Å and 4 V at 2.72 Å [cuboctahedron]", "Rh2": "4 Sn at 2.72 Å and 8 Rh at 2.81 Å [cuboctahedron]", "Rh3": "2 V at 2.64 Å, 8 Rh (2 at 2.64, 4 at 2.72 and 2 at 2.81 Å) and 2 Sn at 2.81 Å [cuboctahedron]", "Sn": "12 Rh (4 at 2.72 and 8 at 2.81 Å) [cuboctahedron]"}, "shortest_distances_of_other_pairs_Å": {"V–V": 3.85, "Sn–Sn": 3.85, "V–Sn": 3.86}, "lowest_mixture_of_other_formulas": [{"formula": "Rh3Sn", "space_group": "I4/mmm", "share_of_atoms": 0.5, "formation_energy_eV_per_atom": -0.289, "structure_is_from": "our own calculations"}, {"formula": "VRh3", "space_group": "P6_3/mmc", "share_of_atoms": 0.5, "formation_energy_eV_per_atom": -0.424, "structure_is_from": "the Materials Project"}], "energy_above_that_mixture_meV_per_atom": -14}, "notes_on_the_results": {"notes": ["The VRh₃ in the mixture lies 9 meV per atom below a measured form, which is in space group Pm-3m (COD 1523066).", "The relaxed crystal is itself among the listed phases, one from Alexandria.", "No lower state came from starting with parallel spins."]}, "run_times": {"relaxation_and_ground_state": ["The learned potential PET-OMat, first guess at the structure, which DFT may not use (8 atoms): 10 s on 4 vCPUs (AMD EPYC).", "r²SCAN single point, 5 runs (8 atoms): from 9 s (72 k-points, spin-polarised) to 15 s (810 k-points) on 4 vCPUs (AMD EPYC), summing to 59 s.", "r²SCAN relaxation (8 atoms, 384 k-points, 6 steps): 16 s on 4 vCPUs (AMD EPYC).", "r²SCAN single point with band energies (8 atoms, 384 k-points, bands at 175 k-points): 14 s on 4 vCPUs (AMD EPYC).", "r²SCAN single point with density of states (8 atoms, 216 k-points, 1,728-point k-mesh for the density of states): 19 s on 4 vCPUs (AMD EPYC).", "r²SCAN+SOC single point with density of states (8 atoms, 216 k-points, 1,728-point k-mesh for the density of states): 23 s on 16 vCPUs (AMD EPYC).", "Together these used 14 vCPU-minutes."]}}